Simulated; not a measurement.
{"formula": "Cu3MnTe4", "space_group": "P-43m", "property": "band gap", "method": {"name": "HSE06, without phonons or spin–orbit coupling", "program": "dft", "known_error": "In our tests HSE06 left no gap in two magnets that are measured to have one of about 1 eV or more."}, "notes": ["The calculation keeps the crystal's symmetry, so it could miss a gap that needs orbitals or charges to order, or atoms to pair.", "The remaining notes are on the crystal's structure and ground state.", "r²SCAN+rVV10 can give a metal moments that are too large, or that the real one lacks, and can choose the wrong order."], "structure": {"cell": {"a": 5.753}, "sites": [["Cu", "3c", 0, 0.5, 0.5], ["Mn", "1b", 0.5, 0.5, 0.5], ["Te", "4e", 0.2311, 0.2311, 0.2311]], "relaxed_in": "r²SCAN+rVV10", "starting_structure": "a calculated one, made by putting other elements into a structure from the Materials Project or the Crystallography Open Database and relaxing it with the learned potential PET-OMat"}, "values": {"band_gap_eV": 0.0}, "ground_state": {"method": "r²SCAN+rVV10", "program": "dft", "energy_above_hull_meV_per_atom": 29, "band_gap_eV": 0.0, "band_gap_with_spin_orbit_eV": 0.0, "magnetic_order": "antiferromagnetic"}, "run_times": {"this_property": ["HSE06 single point with band energies, 2 runs (16 atoms, 4×4×4 k-mesh, bands at 3 k-points, spin-polarised): 1.7 to 1.9 min each on 32 vCPUs (AMD EPYC).", "PBEsol+U single point, 2 runs (16 atoms, 2×2×2 k-mesh, spin-polarised): 8 to 9 s each on 4 vCPUs (AMD EPYC).", "PBEsol+U search for the lowest filling of the orbitals (16 atoms, 2×2×2 k-mesh, spin-polarised, light settings): 18 s on 4 vCPUs (AMD EPYC).", "Together these used 2.0 vCPU-hours."]}}